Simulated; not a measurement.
{"material": "amorphous Nb₀.₇Si₀.₃O₂.₃₅ on 4H-SiC", "family": "amorphous insulators on GaN and silicon carbide", "design": {"channel": "4H-SiC", "host": "Nb", "guest": "Si", "share": 0.3, "nitrogen": 0}, "what": "one periodic stack of amorphous Nb₀.₇Si₀.₃O₂.₃₅ and 4H-SiC(0001), with two interfaces", "formula": "Nb20C120H24O80Si129", "method": "Quenched from the melt with the learned potential PET-MAD, and partly relaxed in r²SCAN with the channel's inner planes held. The barriers use this stack's line-up, HSE06 edges for the channel, and dielectric-dependent PBE0 edges for the vibrating glass. The channel is two mirrored halves, whose backs are capped with hydrogen and face each other across a gap.", "check_against_measurements": {"summary": "Barriers for holes were compared with 18 photoemission values from three groups, mostly of simple oxides on GaN. A change of insulator within one group's values was 0.63 eV off, against 1.03 eV for predicting no change, but among the metal oxides alone it was hardly better than predicting no change. Barriers for electrons failed the same check (1.6 eV off, no better than no change), and oxynitrides, the interface's own dipole and the other properties are unchecked.", "properties": {"barrier for holes": {"bar": "missed, with an error in a change of 0.63 eV, where 0.5 was allowed and predicting no change gives 1.03", "least_change_taken_as_resolved": "0.65 eV"}}, "failed": {"barrier for electrons": "an error in a change of 1.63 eV, against a bar of 0.50 and 1.60 for predicting no change"}}, "known_limit": "Against 12 measured cases on GaN and SiC, ten of this method's conduction edges were within about 0.8 eV, as often high as low. MgO's was about 3 eV too low, and that of an oxide of Al and Ti 1.5 eV too high. So a change in the barrier for electrons between insulators was no better than predicting none.", "caveats": ["By our own rule, a cell is partly crystallised if its cations' strongest Bragg peak is over half a perfect crystal's. Glassy ones have 0.15 to 0.4 of it, and some lie between.", "The hybrid's gaps of these glasses can miss those of real films by about 2 eV either way. Silica's is 9.9 eV against a measured 8.9 (Afanas'ev and Stesmans, 2000), and MgO's barriers on GaN are 2.3 eV for holes and 0.1 for electrons, against a measured 1.2 and 2.8 (Supardan and colleagues, 2019)."], "quench_ps": 13.8, "partly_crystallised": false, "strongest_bragg_peak_of_the_cations": 0.206, "barriers_ev": {"electrons": 0.203, "holes": 2.375}, "r2scan_gap_at_one_k_point_ev": 0.69, "largest_force_left_ev_angstrom": 0.067, "structure_from_learned_potential": {"lattice_angstrom": [[9.228, 5.328, 0.0], [-9.228, 5.328, 0.0], [0.0, 0.0, 48.433]], "sites_fractional": [["Si", 0.9999, 0.5032, 0.5656], ["Si", 0.1698, 0.8342, 0.5646], ["Si", 0.0043, 0.9979, 0.5663], ["Si", 0.1662, 0.3346, 0.566], ["Si", 0.331, 0.6714, 0.5652], ["Si", 0.3345, 0.174, 0.5664], ["Si", 0.4965, 0.502, 0.5687], ["Si", 0.663, 0.8314, 0.5665], ["Si", 0.4984, 0.0011, 0.5665], ["Si", 0.6729, 0.3419, 0.5683], ["Si", 0.8341, 0.6662, 0.5659], ["Si", 0.836, 0.1673, 0.5669], ["C", 0.166, 0.6678, 0.5517], ["C", 0.3345, 0.0055, 0.5529], ["C", 0.166, 0.1681, 0.5527], ["C", 0.3328, 0.5031, 0.5536], ["C", 0.5, 0.8362, 0.5524], ["C", 0.5034, 0.3389, 0.5544], ["C", 0.665, 0.6655, 0.554], ["C", 0.8345, 0.9988, 0.5544], ["C", 0.6679, 0.1694, 0.5551], ["C", 0.834, 0.5017, 0.5521], ["C", 0.0013, 0.8325, 0.5526], ["C", 0.9998, 0.3345, 0.5532], ["Si", 0.1663, 0.6666, 0.5134], ["Si", 0.3337, 0.0013, 0.514], ["Si", 0.1664, 0.1667, 0.514], ["Si", 0.3335, 0.5006, 0.5143], ["Si", 0.5001, 0.8339, 0.5139], ["Si", 0.5012, 0.335, 0.5148], ["Si", 0.6657, 0.6657, 0.5146], ["Si", 0.8335, 0.9997, 0.5146], ["Si", 0.6668, 0.1674, 0.5149], ["Si", 0.833, 0.5001, 0.5139], ["Si", 0.0001, 0.8329, 0.5138], ["Si", 0.9998, 0.3334, 0.5142], ["C", 0.1667, 0.5, 0.5009], ["C", 0.3333, 0.8333, 0.5009], ["C", 0.1667, 1.0, 0.5009], ["C", 0.3333, 0.3333, 0.5009], ["C", 0.5, 0.6667, 0.5009], ["C", 0.5, 0.1667, 0.5009], ["C", 0.6667, 0.5, 0.5009], ["C", 0.8333, 0.8333, 0.5009], ["C", 0.6667, 1.0, 0.5009], ["C", 0.8333, 0.3333, 0.5009], ["C", 0.0, 0.6667, 0.5009], ["C", 0.0, 0.1667, 0.5009], ["Si", 0.1667, 0.5, 0.4618], ["Si", 0.3333, 0.8333, 0.4618], ["Si", 0.1667, 1.0, 0.4618], ["Si", 0.3333, 0.3333, 0.4618], ["Si", 0.5, 0.6667, 0.4618], ["Si", 0.5, 0.1667, 0.4618], ["Si", 0.6667, 0.5, 0.4618], ["Si", 0.8333, 0.8333, 0.4618], ["Si", 0.6667, 1.0, 0.4618], ["Si", 0.8333, 0.3333, 0.4618], ["Si", 0.0, 0.6667, 0.4618], ["Si", 0.0, 0.1667, 0.4618], ["C", 0.1667, 0.6667, 0.4488], ["C", 0.3333, 0.0, 0.4488], ["C", 0.1667, 0.1667, 0.4488], ["C", 0.3333, 0.5, 0.4488], ["C", 0.5, 0.8333, 0.4488], ["C", 0.5, 0.3333, 0.4488], ["C", 0.6667, 0.6667, 0.4488], ["C", 0.8333, 0.0, 0.4488], ["C", 0.6667, 0.1667, 0.4488], ["C", 0.8333, 0.5, 0.4488], ["C", 0.0, 0.8333, 0.4488], ["C", 0.0, 0.3333, 0.4488], ["Si", 0.1667, 0.6667, 0.4098], ["Si", 0.3333, 0.0, 0.4098], ["Si", 0.1667, 0.1667, 0.4098], ["Si", 0.3333, 0.5, 0.4098], ["Si", 0.5, 0.8333, 0.4098], ["Si", 0.5, 0.3333, 0.4098], ["Si", 0.6667, 0.6667, 0.4098], ["Si", 0.8333, 0.0, 0.4098], ["Si", 0.6667, 0.1667, 0.4098], ["Si", 0.8333, 0.5, 0.4098], ["Si", 0.0, 0.8333, 0.4098], ["Si", 0.0, 0.3333, 0.4098], ["C", 1.0, 0.5, 0.397], ["C", 0.1667, 0.8333, 0.397], ["C", 0.0, 0.0, 0.397], ["C", 0.1667, 0.3333, 0.397], ["C", 0.3333, 0.6667, 0.397], ["C", 0.3333, 0.1667, 0.397], ["C", 0.5, 0.5, 0.397], ["C", 0.6667, 0.8333, 0.397], ["C", 0.5, 1.0, 0.397], ["C", 0.6667, 0.3333, 0.397], ["C", 0.8333, 0.6667, 0.397], ["C", 0.8333, 0.1667, 0.397], ["Si", 1.0, 0.5, 0.3579], ["Si", 0.1667, 0.8333, 0.3579], ["Si", 0.0, 0.0, 0.3579], ["Si", 0.1667, 0.3333, 0.3579], ["Si", 0.3333, 0.6667, 0.3579], ["Si", 0.3333, 0.1667, 0.3579], ["Si", 0.5, 0.5, 0.3579], ["Si", 0.6667, 0.8333, 0.3579], ["Si", 0.5, 1.0, 0.3579], ["Si", 0.6667, 0.3333, 0.3579], ["Si", 0.8333, 0.6667, 0.3579], ["Si", 0.8333, 0.1667, 0.3579], ["C", 0.1667, 0.6667, 0.3448], ["C", 0.3333, 0.0, 0.3448], ["C", 0.1667, 0.1667, 0.3448], ["C", 0.3333, 0.5, 0.3448], ["C", 0.5, 0.8333, 0.3448], ["C", 0.5, 0.3333, 0.3448], ["C", 0.6667, 0.6667, 0.3448], ["C", 0.8333, 0.0, 0.3448], ["C", 0.6667, 0.1667, 0.3448], ["C", 0.8333, 0.5, 0.3448], ["C", 0.0, 0.8333, 0.3448], ["C", 0.0, 0.3333, 0.3448], ["H", 0.1667, 0.6667, 0.3228], ["H", 0.3333, 0.0, 0.3228], ["H", 0.1667, 0.1667, 0.3228], ["H", 0.3333, 0.5, 0.3228], ["H", 0.5, 0.8333, 0.3228], ["H", 0.5, 0.3333, 0.3228], ["H", 0.6667, 0.6667, 0.3228], ["H", 0.8333, 0.0, 0.3228], ["H", 0.6667, 0.1667, 0.3228], ["H", 0.8333, 0.5, 0.3228], ["H", 0.0, 0.8333, 0.3228], ["H", 0.0, 0.3333, 0.3228], ["Si", 0.9868, 0.4992, 0.9979], ["Si", 0.1659, 0.8351, 0.9988], ["Si", 0.0046, 0.0069, 0.0003], ["Si", 0.1684, 0.3366, 0.0007], ["Si", 0.3366, 0.6716, 0.9991], ["Si", 0.3335, 0.1699, 0.0016], ["Si", 0.5064, 0.5067, 0.9995], ["Si", 0.6663, 0.8368, 0.0028], ["Si", 0.5006, 0.0004, 0.0002], ["Si", 0.6633, 0.3353, 0.0023], ["Si", 0.8313, 0.6761, 0.001], ["Si", 0.8326, 0.1685, 1.0], ["C", 0.163, 0.665, 0.0104], ["C", 0.3336, 0.0011, 0.0122], ["C", 0.1675, 0.1706, 0.0146], ["C", 0.3363, 0.5044, 0.0117], ["C", 0.4985, 0.8357, 0.0142], ["C", 0.4981, 0.3369, 0.0136], ["C", 0.6658, 0.6706, 0.0146], ["C", 0.8361, 0.0038, 0.013], ["C", 0.666, 0.1675, 0.0132], ["C", 0.8301, 0.5058, 0.0135], ["C", 0.0021, 0.8384, 0.0126], ["C", 0.9993, 0.3379, 0.0116], ["Si", 0.1656, 0.6659, 0.051], ["Si", 0.3332, 0.9997, 0.0518], ["Si", 0.1666, 0.1672, 0.0527], ["Si", 0.3343, 0.501, 0.0515], ["Si", 0.4993, 0.8335, 0.0525], ["Si", 0.4994, 0.3343, 0.0524], ["Si", 0.6662, 0.6667, 0.0528], ["Si", 0.8343, 0.001, 0.0522], ["Si", 0.6665, 0.1662, 0.0522], ["Si", 0.8333, 0.5014, 0.0522], ["Si", 0.0007, 0.8344, 0.0519], ["Si", 0.9998, 0.3345, 0.0515], ["C", 0.1667, 0.5, 0.0649], ["C", 0.3333, 0.8333, 0.0649], ["C", 0.1667, 1.0, 0.0649], ["C", 0.3333, 0.3333, 0.0649], ["C", 0.5, 0.6667, 0.0649], ["C", 0.5, 0.1667, 0.0649], ["C", 0.6667, 0.5, 0.0649], ["C", 0.8333, 0.8333, 0.0649], ["C", 0.6667, 1.0, 0.0649], ["C", 0.8333, 0.3333, 0.0649], ["C", 0.0, 0.6667, 0.0649], ["C", 0.0, 0.1667, 0.0649], ["Si", 0.1667, 0.5, 0.104], ["Si", 0.3333, 0.8333, 0.104], ["Si", 0.1667, 1.0, 0.104], ["Si", 0.3333, 0.3333, 0.104], ["Si", 0.5, 0.6667, 0.104], ["Si", 0.5, 0.1667, 0.104], ["Si", 0.6667, 0.5, 0.104], ["Si", 0.8333, 0.8333, 0.104], ["Si", 0.6667, 1.0, 0.104], ["Si", 0.8333, 0.3333, 0.104], ["Si", 0.0, 0.6667, 0.104], ["Si", 0.0, 0.1667, 0.104], ["C", 0.1667, 0.6667, 0.117], ["C", 0.3333, 0.0, 0.117], ["C", 0.1667, 0.1667, 0.117], ["C", 0.3333, 0.5, 0.117], ["C", 0.5, 0.8333, 0.117], ["C", 0.5, 0.3333, 0.117], ["C", 0.6667, 0.6667, 0.117], ["C", 0.8333, 0.0, 0.117], ["C", 0.6667, 0.1667, 0.117], ["C", 0.8333, 0.5, 0.117], ["C", 0.0, 0.8333, 0.117], ["C", 0.0, 0.3333, 0.117], ["Si", 0.1667, 0.6667, 0.156], ["Si", 0.3333, 0.0, 0.156], ["Si", 0.1667, 0.1667, 0.156], ["Si", 0.3333, 0.5, 0.156], ["Si", 0.5, 0.8333, 0.156], ["Si", 0.5, 0.3333, 0.156], ["Si", 0.6667, 0.6667, 0.156], ["Si", 0.8333, 0.0, 0.156], ["Si", 0.6667, 0.1667, 0.156], ["Si", 0.8333, 0.5, 0.156], ["Si", 0.0, 0.8333, 0.156], ["Si", 0.0, 0.3333, 0.156], ["C", 1.0, 0.5, 0.1688], ["C", 0.1667, 0.8333, 0.1688], ["C", 0.0, 0.0, 0.1688], ["C", 0.1667, 0.3333, 0.1688], ["C", 0.3333, 0.6667, 0.1688], ["C", 0.3333, 0.1667, 0.1688], ["C", 0.5, 0.5, 0.1688], ["C", 0.6667, 0.8333, 0.1688], ["C", 0.5, 1.0, 0.1688], ["C", 0.6667, 0.3333, 0.1688], ["C", 0.8333, 0.6667, 0.1688], ["C", 0.8333, 0.1667, 0.1688], ["Si", 1.0, 0.5, 0.2079], ["Si", 0.1667, 0.8333, 0.2079], ["Si", 0.0, 0.0, 0.2079], ["Si", 0.1667, 0.3333, 0.2079], ["Si", 0.3333, 0.6667, 0.2079], ["Si", 0.3333, 0.1667, 0.2079], ["Si", 0.5, 0.5, 0.2079], ["Si", 0.6667, 0.8333, 0.2079], ["Si", 0.5, 1.0, 0.2079], ["Si", 0.6667, 0.3333, 0.2079], ["Si", 0.8333, 0.6667, 0.2079], ["Si", 0.8333, 0.1667, 0.2079], ["C", 0.1667, 0.6667, 0.221], ["C", 0.3333, 0.0, 0.221], ["C", 0.1667, 0.1667, 0.221], ["C", 0.3333, 0.5, 0.221], ["C", 0.5, 0.8333, 0.221], ["C", 0.5, 0.3333, 0.221], ["C", 0.6667, 0.6667, 0.221], ["C", 0.8333, 0.0, 0.221], ["C", 0.6667, 0.1667, 0.221], ["C", 0.8333, 0.5, 0.221], ["C", 0.0, 0.8333, 0.221], ["C", 0.0, 0.3333, 0.221], ["H", 0.1667, 0.6667, 0.2431], ["H", 0.3333, 0.0, 0.2431], ["H", 0.1667, 0.1667, 0.2431], ["H", 0.3333, 0.5, 0.2431], ["H", 0.5, 0.8333, 0.2431], ["H", 0.5, 0.3333, 0.2431], ["H", 0.6667, 0.6667, 0.2431], ["H", 0.8333, 0.0, 0.2431], ["H", 0.6667, 0.1667, 0.2431], ["H", 0.8333, 0.5, 0.2431], ["H", 0.0, 0.8333, 0.2431], ["H", 0.0, 0.3333, 0.2431], ["Nb", 0.2943, 0.3069, 0.6286], ["O", 0.7375, 0.5198, 0.9297], ["O", 0.5044, 0.9838, 0.9659], ["O", 0.7385, 0.5202, 0.6552], ["O", 0.2364, 0.1441, 0.7531], ["O", 0.3199, 0.1719, 0.9677], ["O", 0.1172, 0.2721, 0.6493], ["Si", 0.6949, 0.5236, 0.687], ["O", 0.8281, 0.8585, 0.7109], ["Nb", 0.2065, 0.9844, 0.7729], ["Nb", 0.1896, 0.59, 0.7348], ["O", 0.1026, 0.9608, 0.86], ["O", 0.8382, 0.0849, 0.6611], ["O", 0.5921, 0.9151, 0.8659], ["O", 0.6292, 0.363, 0.7005], ["O", 0.0313, 0.3981, 0.7422], ["O", 0.0157, 0.7065, 0.6407], ["O", 0.6446, 0.7107, 0.9235], ["O", 0.4158, 0.3348, 0.844], ["Nb", 0.0843, 0.9052, 0.6297], ["O", 0.1679, 0.3292, 0.5998], ["O", 0.3432, 0.3343, 0.7109], ["O", 0.0233, 0.9825, 0.5997], ["O", 0.3681, 0.4988, 0.6525], ["Nb", 0.1914, 0.6674, 0.8112], ["O", 0.014, 0.5575, 0.8192], ["O", 0.9369, 0.4829, 0.9646], ["Nb", 0.6217, 0.7749, 0.885], ["O", 0.6424, 0.8131, 0.5997], ["O", 0.1618, 0.8351, 0.965], ["O", 0.6968, 0.0094, 0.9234], ["O", 0.6039, 0.1562, 0.6688], ["O", 0.5309, 0.3429, 0.757], ["O", 0.9971, 0.5105, 0.5988], ["O", 0.6494, 0.7487, 0.654], ["O", 0.079, 0.627, 0.9184], ["O", 0.1472, 0.451, 0.6977], ["O", 0.19, 0.8361, 0.5985], ["O", 0.033, 0.0341, 0.9664], ["Nb", 0.9265, 0.9965, 0.6857], ["O", 0.3739, 0.6292, 0.722], ["O", 0.2356, 0.1049, 0.8077], ["O", 0.293, 0.9266, 0.6412], ["O", 0.6561, 0.3348, 0.9692], ["Nb", 0.9364, 0.2344, 0.6359], ["O", 0.4558, 0.7817, 0.9074], ["O", 0.2846, 0.7536, 0.8521], ["O", 0.9977, 0.848, 0.9089], ["O", 0.2245, 0.632, 0.7724], ["Nb", 0.4121, 0.1218, 0.6591], ["Si", 0.6721, 0.2329, 0.6987], ["O", 0.9541, 0.0526, 0.8884], ["Si", 0.808, 0.1713, 0.9336], ["Nb", 0.3226, 0.4457, 0.8524], ["O", 0.3668, 0.6952, 0.9654], ["Nb", 0.4046, 0.8996, 0.8735], ["O", 0.2068, 0.8455, 0.8033], ["O", 0.0862, 0.9563, 0.6985], ["O", 0.3564, 0.104, 0.6935], ["O", 0.7592, 0.2879, 0.9255], ["Si", 0.7835, 0.4157, 0.9463], ["O", 0.538, 0.5259, 0.9657], ["O", 0.2101, 0.1004, 0.6453], ["Nb", 0.1327, 0.8031, 0.9256], ["O", 0.4298, 0.8012, 0.6415], ["O", 0.366, 0.0069, 0.7563], ["O", 0.9962, 0.1665, 0.7089], ["O", 0.7, 0.3705, 0.6015], ["O", 0.3274, 0.6932, 0.5988], ["O", 0.164, 0.2322, 0.8577], ["O", 0.2754, 0.5267, 0.8249], ["O", 0.6616, 0.8377, 0.9691], ["O", 0.3327, 0.1964, 0.5995], ["Nb", 0.9909, 0.7933, 0.7192], ["O", 0.9709, 0.2547, 0.9203], ["O", 0.5806, 0.1451, 0.7252], ["O", 0.9428, 0.9009, 0.6531], ["O", 0.204, 0.1942, 0.9222], ["O", 0.8424, 0.6201, 0.7048], ["Si", 0.1814, 0.1777, 0.9554], ["O", 0.8489, 0.1662, 0.6008], ["Nb", 0.5277, 0.8459, 0.9443], ["O", 0.4774, 0.9837, 0.6001], ["O", 0.0202, 0.8427, 0.757], ["O", 0.8205, 0.6975, 0.9676], ["O", 0.5018, 0.6091, 0.8672], ["O", 0.8441, 0.6634, 0.5995], ["O", 0.4544, 0.3105, 0.649], ["Nb", 0.2729, 0.1289, 0.8435], ["O", 0.8299, 0.1676, 0.9666], ["O", 0.1246, 0.7144, 0.722], ["O", 0.4013, 0.059, 0.8563], ["O", 0.5768, 0.5719, 0.6941], ["O", 0.9011, 0.3797, 0.6453], ["Si", 0.9675, 0.9118, 0.8808], ["O", 0.3103, 0.9167, 0.9065], ["O", 0.4731, 0.5024, 0.6029], ["O", 0.1768, 0.3194, 0.967], ["Nb", 0.8609, 0.5274, 0.6253], ["Si", 0.6823, 0.6182, 0.9459], ["Nb", 0.1026, 0.2455, 0.897], ["O", 0.8448, 0.2956, 0.701], ["Nb", 0.4337, 0.2073, 0.734], ["O", 0.8005, 0.7996, 0.8716], ["Si", 0.3458, 0.8433, 0.617], ["Nb", 0.5168, 0.6912, 0.6295], ["O", 0.2273, 0.4434, 0.8868], ["Si", 0.9985, 0.3185, 0.7116], ["Nb", 0.3733, 0.4941, 0.6942]]}, "structure_after_r2scan": {"lattice_angstrom": [[9.228, 5.328, 0.0], [-9.228, 5.328, 0.0], [0.0, 0.0, 48.433]], "sites_fractional": [["Si", 0.9992, 0.4983, 0.5653], ["Si", 0.1681, 0.8298, 0.5633], ["Si", 0.0034, 0.9942, 0.5657], ["Si", 0.1687, 0.3315, 0.5654], ["Si", 0.3298, 0.666, 0.564], ["Si", 0.3332, 0.1692, 0.5658], ["Si", 0.4985, 0.501, 0.5678], ["Si", 0.6629, 0.8284, 0.5667], ["Si", 0.4958, 0.9958, 0.5664], ["Si", 0.6705, 0.3386, 0.5668], ["Si", 0.8378, 0.6659, 0.5662], ["Si", 0.8341, 0.1626, 0.5667], ["C", 0.1646, 0.663, 0.5512], ["C", 0.3339, 0.0017, 0.5527], ["C", 0.1656, 0.1645, 0.5524], ["C", 0.3334, 0.5001, 0.5529], ["C", 0.4999, 0.8328, 0.5524], ["C", 0.5016, 0.3354, 0.5539], ["C", 0.6679, 0.6647, 0.5541], ["C", 0.8335, 0.9957, 0.5543], ["C", 0.6662, 0.1655, 0.5551], ["C", 0.8343, 0.4998, 0.5521], ["C", 0.0013, 0.8302, 0.5519], ["C", 0.9999, 0.3303, 0.5536], ["Si", 0.1658, 0.6656, 0.5131], ["Si", 0.3336, 0.0008, 0.5138], ["Si", 0.1663, 0.1661, 0.5138], ["Si", 0.3336, 0.5, 0.514], ["Si", 0.5003, 0.8334, 0.5138], ["Si", 0.5006, 0.3343, 0.5145], ["Si", 0.6667, 0.6658, 0.5146], ["Si", 0.8333, 0.9989, 0.5145], ["Si", 0.6663, 0.1664, 0.5148], ["Si", 0.8333, 0.5002, 0.5138], ["Si", 0.9999, 0.8324, 0.5135], ["Si", 0.9999, 0.3326, 0.5142], ["C", 0.1667, 0.5, 0.5009], ["C", 0.3333, 0.8333, 0.5009], ["C", 0.1667, 1.0, 0.5009], ["C", 0.3333, 0.3333, 0.5009], ["C", 0.5, 0.6667, 0.5009], ["C", 0.5, 0.1667, 0.5009], ["C", 0.6667, 0.5, 0.5009], ["C", 0.8333, 0.8333, 0.5009], ["C", 0.6667, 1.0, 0.5009], ["C", 0.8333, 0.3333, 0.5009], ["C", 0.0, 0.6667, 0.5009], ["C", 0.0, 0.1667, 0.5009], ["Si", 0.1667, 0.5, 0.4618], ["Si", 0.3333, 0.8333, 0.4618], ["Si", 0.1667, 1.0, 0.4618], ["Si", 0.3333, 0.3333, 0.4618], ["Si", 0.5, 0.6667, 0.4618], ["Si", 0.5, 0.1667, 0.4618], ["Si", 0.6667, 0.5, 0.4618], ["Si", 0.8333, 0.8333, 0.4618], ["Si", 0.6667, 1.0, 0.4618], ["Si", 0.8333, 0.3333, 0.4618], ["Si", 0.0, 0.6667, 0.4618], ["Si", 0.0, 0.1667, 0.4618], ["C", 0.1667, 0.6667, 0.4488], ["C", 0.3333, 0.0, 0.4488], ["C", 0.1667, 0.1667, 0.4488], ["C", 0.3333, 0.5, 0.4488], ["C", 0.5, 0.8333, 0.4488], ["C", 0.5, 0.3333, 0.4488], ["C", 0.6667, 0.6667, 0.4488], ["C", 0.8333, 0.0, 0.4488], ["C", 0.6667, 0.1667, 0.4488], ["C", 0.8333, 0.5, 0.4488], ["C", 0.0, 0.8333, 0.4488], ["C", 0.0, 0.3333, 0.4488], ["Si", 0.1667, 0.6667, 0.4098], ["Si", 0.3333, 0.0, 0.4098], ["Si", 0.1667, 0.1667, 0.4098], ["Si", 0.3333, 0.5, 0.4098], ["Si", 0.5, 0.8333, 0.4098], ["Si", 0.5, 0.3333, 0.4098], ["Si", 0.6667, 0.6667, 0.4098], ["Si", 0.8333, 0.0, 0.4098], ["Si", 0.6667, 0.1667, 0.4098], ["Si", 0.8333, 0.5, 0.4098], ["Si", 0.0, 0.8333, 0.4098], ["Si", 0.0, 0.3333, 0.4098], ["C", 1.0, 0.5, 0.397], ["C", 0.1667, 0.8333, 0.397], ["C", 0.0, 0.0, 0.397], ["C", 0.1667, 0.3333, 0.397], ["C", 0.3333, 0.6667, 0.397], ["C", 0.3333, 0.1667, 0.397], ["C", 0.5, 0.5, 0.397], ["C", 0.6667, 0.8333, 0.397], ["C", 0.5, 1.0, 0.397], ["C", 0.6667, 0.3333, 0.397], ["C", 0.8333, 0.6667, 0.397], ["C", 0.8333, 0.1667, 0.397], ["Si", 1.0, 0.5, 0.3579], ["Si", 0.1667, 0.8333, 0.3579], ["Si", 0.0, 0.0, 0.3579], ["Si", 0.1667, 0.3333, 0.3579], ["Si", 0.3333, 0.6667, 0.3579], ["Si", 0.3333, 0.1667, 0.3579], ["Si", 0.5, 0.5, 0.3579], ["Si", 0.6667, 0.8333, 0.3579], ["Si", 0.5, 1.0, 0.3579], ["Si", 0.6667, 0.3333, 0.3579], ["Si", 0.8333, 0.6667, 0.3579], ["Si", 0.8333, 0.1667, 0.3579], ["C", 0.1667, 0.6667, 0.3448], ["C", 0.3333, 0.0, 0.3448], ["C", 0.1667, 0.1667, 0.3448], ["C", 0.3333, 0.5, 0.3448], ["C", 0.5, 0.8333, 0.3448], ["C", 0.5, 0.3333, 0.3448], ["C", 0.6667, 0.6667, 0.3448], ["C", 0.8333, 0.0, 0.3448], ["C", 0.6667, 0.1667, 0.3448], ["C", 0.8333, 0.5, 0.3448], ["C", 0.0, 0.8333, 0.3448], ["C", 0.0, 0.3333, 0.3448], ["H", 0.1667, 0.6667, 0.3228], ["H", 0.3333, 0.0, 0.3228], ["H", 0.1667, 0.1667, 0.3228], ["H", 0.3333, 0.5, 0.3228], ["H", 0.5, 0.8333, 0.3228], ["H", 0.5, 0.3333, 0.3228], ["H", 0.6667, 0.6667, 0.3228], ["H", 0.8333, 0.0, 0.3228], ["H", 0.6667, 0.1667, 0.3228], ["H", 0.8333, 0.5, 0.3228], ["H", 0.0, 0.8333, 0.3228], ["H", 0.0, 0.3333, 0.3228], ["Si", 0.9879, 0.4971, 0.9983], ["Si", 0.1648, 0.8319, 0.9986], ["Si", 0.0036, 0.004, 0.0002], ["Si", 0.1678, 0.3338, 0.0001], ["Si", 0.3355, 0.6689, 0.9988], ["Si", 0.3331, 0.1676, 0.0011], ["Si", 0.5062, 0.5036, 0.9993], ["Si", 0.6654, 0.8344, 0.0022], ["Si", 0.4995, 0.9979, 0.9996], ["Si", 0.6638, 0.3327, 0.0019], ["Si", 0.8316, 0.6734, 0.0013], ["Si", 0.8321, 0.166, 0.9999], ["C", 0.1632, 0.6632, 0.0106], ["C", 0.3327, 0.9989, 0.0119], ["C", 0.1672, 0.1685, 0.0143], ["C", 0.3358, 0.5018, 0.0113], ["C", 0.4982, 0.8336, 0.0139], ["C", 0.4985, 0.3342, 0.0133], ["C", 0.6654, 0.6687, 0.0143], ["C", 0.8351, 0.0014, 0.0127], ["C", 0.6656, 0.1653, 0.0129], ["C", 0.83, 0.5034, 0.0135], ["C", 0.0019, 0.8362, 0.0126], ["C", 0.9994, 0.3352, 0.0115], ["Si", 0.1657, 0.6655, 0.051], ["Si", 0.3332, 0.9994, 0.0516], ["Si", 0.1666, 0.1668, 0.0525], ["Si", 0.3341, 0.5005, 0.0514], ["Si", 0.4992, 0.8332, 0.0523], ["Si", 0.4994, 0.3338, 0.0522], ["Si", 0.666, 0.6665, 0.0526], ["Si", 0.834, 0.0004, 0.052], ["Si", 0.6662, 0.1657, 0.052], ["Si", 0.8331, 0.5009, 0.0522], ["Si", 0.0007, 0.834, 0.0518], ["Si", 1.0, 0.3339, 0.0514], ["C", 0.1667, 0.5, 0.0649], ["C", 0.3333, 0.8333, 0.0649], ["C", 0.1667, 1.0, 0.0649], ["C", 0.3333, 0.3333, 0.0649], ["C", 0.5, 0.6667, 0.0649], ["C", 0.5, 0.1667, 0.0649], ["C", 0.6667, 0.5, 0.0649], ["C", 0.8333, 0.8333, 0.0649], ["C", 0.6667, 1.0, 0.0649], ["C", 0.8333, 0.3333, 0.0649], ["C", 0.0, 0.6667, 0.0649], ["C", 0.0, 0.1667, 0.0649], ["Si", 0.1667, 0.5, 0.104], ["Si", 0.3333, 0.8333, 0.104], ["Si", 0.1667, 1.0, 0.104], ["Si", 0.3333, 0.3333, 0.104], ["Si", 0.5, 0.6667, 0.104], ["Si", 0.5, 0.1667, 0.104], ["Si", 0.6667, 0.5, 0.104], ["Si", 0.8333, 0.8333, 0.104], ["Si", 0.6667, 1.0, 0.104], ["Si", 0.8333, 0.3333, 0.104], ["Si", 0.0, 0.6667, 0.104], ["Si", 0.0, 0.1667, 0.104], ["C", 0.1667, 0.6667, 0.117], ["C", 0.3333, 0.0, 0.117], ["C", 0.1667, 0.1667, 0.117], ["C", 0.3333, 0.5, 0.117], ["C", 0.5, 0.8333, 0.117], ["C", 0.5, 0.3333, 0.117], ["C", 0.6667, 0.6667, 0.117], ["C", 0.8333, 0.0, 0.117], ["C", 0.6667, 0.1667, 0.117], ["C", 0.8333, 0.5, 0.117], ["C", 0.0, 0.8333, 0.117], ["C", 0.0, 0.3333, 0.117], ["Si", 0.1667, 0.6667, 0.156], ["Si", 0.3333, 0.0, 0.156], ["Si", 0.1667, 0.1667, 0.156], ["Si", 0.3333, 0.5, 0.156], ["Si", 0.5, 0.8333, 0.156], ["Si", 0.5, 0.3333, 0.156], ["Si", 0.6667, 0.6667, 0.156], ["Si", 0.8333, 0.0, 0.156], ["Si", 0.6667, 0.1667, 0.156], ["Si", 0.8333, 0.5, 0.156], ["Si", 0.0, 0.8333, 0.156], ["Si", 0.0, 0.3333, 0.156], ["C", 1.0, 0.5, 0.1688], ["C", 0.1667, 0.8333, 0.1688], ["C", 0.0, 0.0, 0.1688], ["C", 0.1667, 0.3333, 0.1688], ["C", 0.3333, 0.6667, 0.1688], ["C", 0.3333, 0.1667, 0.1688], ["C", 0.5, 0.5, 0.1688], ["C", 0.6667, 0.8333, 0.1688], ["C", 0.5, 1.0, 0.1688], ["C", 0.6667, 0.3333, 0.1688], ["C", 0.8333, 0.6667, 0.1688], ["C", 0.8333, 0.1667, 0.1688], ["Si", 1.0, 0.5, 0.2079], ["Si", 0.1667, 0.8333, 0.2079], ["Si", 0.0, 0.0, 0.2079], ["Si", 0.1667, 0.3333, 0.2079], ["Si", 0.3333, 0.6667, 0.2079], ["Si", 0.3333, 0.1667, 0.2079], ["Si", 0.5, 0.5, 0.2079], ["Si", 0.6667, 0.8333, 0.2079], ["Si", 0.5, 1.0, 0.2079], ["Si", 0.6667, 0.3333, 0.2079], ["Si", 0.8333, 0.6667, 0.2079], ["Si", 0.8333, 0.1667, 0.2079], ["C", 0.1667, 0.6667, 0.221], ["C", 0.3333, 0.0, 0.221], ["C", 0.1667, 0.1667, 0.221], ["C", 0.3333, 0.5, 0.221], ["C", 0.5, 0.8333, 0.221], ["C", 0.5, 0.3333, 0.221], ["C", 0.6667, 0.6667, 0.221], ["C", 0.8333, 0.0, 0.221], ["C", 0.6667, 0.1667, 0.221], ["C", 0.8333, 0.5, 0.221], ["C", 0.0, 0.8333, 0.221], ["C", 0.0, 0.3333, 0.221], ["H", 0.1667, 0.6667, 0.2431], ["H", 0.3333, 0.0, 0.2431], ["H", 0.1667, 0.1667, 0.2431], ["H", 0.3333, 0.5, 0.2431], ["H", 0.5, 0.8333, 0.2431], ["H", 0.5, 0.3333, 0.2431], ["H", 0.6667, 0.6667, 0.2431], ["H", 0.8333, 0.0, 0.2431], ["H", 0.6667, 0.1667, 0.2431], ["H", 0.8333, 0.5, 0.2431], ["H", 0.0, 0.8333, 0.2431], ["H", 0.0, 0.3333, 0.2431], ["Nb", 0.2619, 0.265, 0.6284], ["O", 0.7422, 0.5154, 0.9298], ["O", 0.5004, 0.9792, 0.9654], ["O", 0.7212, 0.4914, 0.6536], ["O", 0.2219, 0.0951, 0.7541], ["O", 0.3187, 0.1695, 0.9673], ["O", 0.0608, 0.2181, 0.6447], ["Si", 0.6731, 0.4748, 0.6854], ["O", 0.7969, 0.7926, 0.711], ["Nb", 0.1894, 0.9275, 0.772], ["Nb", 0.1572, 0.5276, 0.7329], ["O", 0.0957, 0.9232, 0.8588], ["O", 0.7831, 0.0164, 0.6625], ["O", 0.5849, 0.8663, 0.8637], ["O", 0.6055, 0.3099, 0.6966], ["O", 0.9963, 0.3338, 0.7405], ["O", 0.0057, 0.6784, 0.6414], ["O", 0.6524, 0.702, 0.9236], ["O", 0.4142, 0.2947, 0.8399], ["Nb", 0.0601, 0.8665, 0.6272], ["O", 0.1823, 0.3258, 0.599], ["O", 0.3173, 0.2823, 0.71], ["O", 0.0205, 0.9749, 0.5988], ["O", 0.334, 0.4499, 0.652], ["Nb", 0.1857, 0.6154, 0.8092], ["O", 0.0113, 0.502, 0.8187], ["O", 0.9417, 0.4807, 0.965], ["Nb", 0.6177, 0.7349, 0.8846], ["O", 0.6425, 0.8116, 0.6003], ["O", 0.1587, 0.8261, 0.9648], ["O", 0.6823, 0.0062, 0.9232], ["O", 0.5796, 0.1075, 0.6657], ["O", 0.5181, 0.2965, 0.7527], ["O", 0.9917, 0.4978, 0.5987], ["O", 0.6338, 0.7141, 0.6546], ["O", 0.0564, 0.6065, 0.9177], ["O", 0.1187, 0.3891, 0.6966], ["O", 0.1815, 0.8214, 0.5972], ["O", 0.0308, 0.0293, 0.9662], ["Nb", 0.8763, 0.9285, 0.6836], ["O", 0.3436, 0.5785, 0.7191], ["O", 0.2285, 0.0523, 0.8075], ["O", 0.2727, 0.8949, 0.6404], ["O", 0.6607, 0.3311, 0.9686], ["Nb", 0.8772, 0.1797, 0.6387], ["O", 0.4596, 0.7584, 0.907], ["O", 0.2812, 0.7125, 0.8516], ["O", 0.0019, 0.8426, 0.9093], ["O", 0.1995, 0.5691, 0.771], ["Nb", 0.3909, 0.0878, 0.6581], ["Si", 0.6472, 0.1798, 0.6962], ["O", 0.9458, 0.029, 0.8842], ["Si", 0.805, 0.164, 0.9336], ["Nb", 0.3278, 0.4069, 0.8504], ["O", 0.3621, 0.6896, 0.9649], ["Nb", 0.4008, 0.8569, 0.8729], ["O", 0.1974, 0.7929, 0.8017], ["O", 0.0499, 0.8917, 0.6955], ["O", 0.3305, 0.0586, 0.6924], ["O", 0.7699, 0.2893, 0.9251], ["Si", 0.7907, 0.4135, 0.9464], ["O", 0.5392, 0.5198, 0.9656], ["O", 0.1856, 0.066, 0.6437], ["Nb", 0.128, 0.7853, 0.9257], ["O", 0.4241, 0.7822, 0.6405], ["O", 0.3405, 0.9464, 0.7529], ["O", 0.9644, 0.102, 0.7064], ["O", 0.6939, 0.3682, 0.6002], ["O", 0.3221, 0.6802, 0.5978], ["O", 0.1759, 0.1967, 0.8582], ["O", 0.2867, 0.4894, 0.8226], ["O", 0.6587, 0.8335, 0.9683], ["O", 0.33, 0.1844, 0.5993], ["Nb", 0.9597, 0.7395, 0.7183], ["O", 0.962, 0.2246, 0.9189], ["O", 0.555, 0.0916, 0.7224], ["O", 0.9165, 0.8646, 0.6501], ["O", 0.1974, 0.1796, 0.9216], ["O", 0.8182, 0.5609, 0.7042], ["Si", 0.1785, 0.1723, 0.955], ["O", 0.8366, 0.1508, 0.6008], ["Nb", 0.5243, 0.8401, 0.9439], ["O", 0.4689, 0.9716, 0.6001], ["O", 0.0038, 0.7966, 0.756], ["O", 0.8226, 0.6945, 0.9678], ["O", 0.4991, 0.559, 0.8696], ["O", 0.8623, 0.671, 0.6001], ["O", 0.4306, 0.2751, 0.6489], ["Nb", 0.2723, 0.0856, 0.8427], ["O", 0.8292, 0.1617, 0.9664], ["O", 0.0919, 0.6502, 0.7215], ["O", 0.4005, 0.0176, 0.8556], ["O", 0.5535, 0.5209, 0.6928], ["O", 0.8705, 0.3475, 0.6446], ["Si", 0.9642, 0.8881, 0.8797], ["O", 0.3047, 0.8787, 0.906], ["O", 0.486, 0.5094, 0.6016], ["O", 0.175, 0.3149, 0.9663], ["Nb", 0.8518, 0.5018, 0.6249], ["Si", 0.6855, 0.6102, 0.9465], ["Nb", 0.0936, 0.2193, 0.8949], ["O", 0.8199, 0.2372, 0.6975], ["Nb", 0.4067, 0.154, 0.7322], ["O", 0.7983, 0.7666, 0.8713], ["Si", 0.3391, 0.8257, 0.6162], ["Nb", 0.5132, 0.6749, 0.6277], ["O", 0.2107, 0.4105, 0.8821], ["Si", 0.97, 0.2556, 0.7101], ["Nb", 0.3513, 0.4437, 0.6929]]}, "definitions": "The barrier for holes is the channel's valence edge less the insulator's, and that for electrons is the insulator's conduction edge less the channel's. By our own rule, the glass's valence edge passes over one filled level for every 20 anions, which in oxides usually puts it 0.2 to 0.7 eV under the highest, and with nitrogen can put it further. Its conduction edge passes over up to as many empty levels that are spread over fewer than ten atoms.", "run_times": ["r²SCAN and HSE06 on the channel's crystal (8 atoms): 8 s on 16 vCPUs (Intel Xeon).", "melt, quench and vibrations of the glass with PET-MAD, 6 runs (104 atoms): 1,826 to 2,383 s each on 4 vCPUs (AMD EPYC, Intel Xeon).", "r²SCAN relaxation of the glass in the DFT code, 6 runs (104 atoms): 190 to 416 s each on 16 vCPUs (AMD EPYC).", "levels of the glass in the DFT code, once with HSE06 and twice with dielectric-dependent PBE0, 6 runs (104 atoms): 345 to 528 s each on 16 vCPUs (AMD EPYC).", "melt and quench of the insulator on the channel with PET-MAD, 10 runs (277 atoms): 745 to 1,932 s each on 16 vCPUs (AMD EPYC, Intel Xeon).", "r²SCAN relaxation of the stack in the DFT code, 10 runs (373 atoms): 228 to 494 s each on 16 vCPUs (AMD EPYC, Intel Xeon)."]}